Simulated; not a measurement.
{"formula": "K2PaF7", "space_group": "C2/c", "property": "Bader charges", "method": {"name": "r²SCAN, with Bader's analysis of the density", "program": "our DFT code", "known_error": "In our tests on over 100 crystals, our DFT code's and VASP's mean charges of an element differed by 0.01 e in the median, and by about 0.3 e at most, in perchlorates, where our DFT code's match a calculation with all the electrons."}, "notes": ["A Bader charge is not an oxidation state: in a salt it's usually smaller, and in an alloy it also counts how the atoms share the space.", "Our own script averages the atoms' charges, and gives any maximum of the density on a bond between two like atoms of a non-metal or metalloid to those atoms.", "The values leave out spin–orbit coupling.", "The remaining notes are on the crystal's structure and ground state.", "Few compounds of Pa have been made, so a missing competing phase is likelier than usual.", "Where empty 5f levels set the gap, that in r²SCAN can be far narrower than a hybrid functional's, and we haven't tested it against measurement.", "With spin–orbit coupling a gap in r²SCAN is usually too narrow, so it needn't be nearer the real one than the gap without."], "structure": {"cell": {"a": 13.697, "b": 6.71, "c": 8.14, "beta": 125.32}, "sites": [["K", "8f", 0.1758, 0.008, 0.2479], ["Pa", "4e", 0, 0.5243, 0.25], ["F", "4e", 0, 0.8516, 0.25], ["F", "8f", 0.0766, 0.3647, 0.068], ["F", "8f", 0.1142, 0.2768, 0.4342], ["F", "8f", 0.1783, 0.3828, 0.8539]], "relaxed_in": "r²SCAN", "starting_structure": "a measured one from the Crystallography Open Database"}, "values": {"mean_charges_e": {"K": 0.91, "Pa": 3.31, "F": -0.73}, "mean_basin_volumes_Å3": {"K": 19.2, "Pa": 13.8, "F": 14.3}}, "ground_state": {"method": "r²SCAN", "program": "our DFT code", "energy_above_hull_meV_per_atom": 0, "magnetic_order": "none"}, "run_times": {"this_property": ["Our DFT code, r²SCAN single point with Bader charges (20 atoms, 135 k-points): 12 s on 16 vCPUs (AMD EPYC)."]}}